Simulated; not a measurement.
{"formula": "Cu3Ga3SiSe8", "space_group": "P-4", "property": "infrared spectrum", "method": {"name": "r²SCAN, from the harmonic vibrations at Γ and the Born charges", "program": "dft", "known_error": "In our tests of r²SCAN on 200 measured infrared and Raman lines of 41 crystals, half of the frequencies were within 1.6% and nine in ten within 7%, soft ones worst, but no intensity was compared with a measurement."}, "notes": ["By symmetry, the optical modes are 8A, seen in Raman spectra alone; and 10B + 12E, seen in both Raman and infrared spectra.", "Only a few kinds of bond are examined in naming a mode's motion, so it may also stretch others.", "The lines are at their harmonic, transverse frequencies. Stability away from Γ wasn't calculated. Intensities are areas, averaged over directions and for a mole of the formula as it's written. A relative one has the largest as 100, and is null where symmetry forbids the line. Brackets give the direction of the field that is absorbed. Only the main shares of the kinetic energy are given.", "The remaining notes are on the crystal's structure and ground state.", "r²SCAN puts Cu's and Ag's filled d levels too high, so such a compound's gap is typically 0.6 to 1.1 eV too narrow, and can close."], "structure": {"cell": {"a": 5.612, "c": 10.688}, "sites": [["Cu", "1a", 0, 0, 0], ["Cu", "2g", 0, 0.5, 0.2611], ["Ga", "1c", 0.5, 0.5, 0], ["Ga", "2g", 0, 0.5, 0.7418], ["Si", "1b", 0, 0, 0.5], ["Se", "4h", 0.2479, 0.2488, 0.3895], ["Se", "4h", 0.247, 0.7483, 0.1297]], "relaxed_in": "r²SCAN", "starting_structure": "a calculated one from the Materials Project"}, "values": {"infrared_active_lines": 22, "strongest_line_cm-1": 417, "its_intensity_km_per_mol": 554, "total_intensity_km_per_mol": 2802, "highest_polar_longitudinal_frequency_cm-1": 423, "lines": [{"frequency_cm-1": 60, "symmetry": "E (⊥ c)", "relative_intensity": 0, "raman_active": true, "kinetic_energy": "Cu 51%, Se 43%"}, {"frequency_cm-1": 66, "symmetry": "E (⊥ c)", "relative_intensity": 0, "raman_active": true, "kinetic_energy": "Cu 43%, Se 41%, Ga 16%"}, {"frequency_cm-1": 76, "symmetry": "E (⊥ c)", "relative_intensity": 0, "raman_active": true, "kinetic_energy": "Se 50%, Ga 36%"}, {"frequency_cm-1": 77, "symmetry": "A", "relative_intensity": null, "raman_active": true, "kinetic_energy": "Cu 50%, Se 37%"}, {"frequency_cm-1": 81, "symmetry": "B (∥ c)", "relative_intensity": 0, "raman_active": true, "kinetic_energy": "Cu 48%, Se 32%, Ga 20%"}, {"frequency_cm-1": 82, "symmetry": "E (⊥ c)", "relative_intensity": 2, "raman_active": true, "kinetic_energy": "Se 65%, Ga 17%"}, {"frequency_cm-1": 91, "symmetry": "B (∥ c)", "relative_intensity": 2, "raman_active": true, "kinetic_energy": "Cu 48%, Se 29%, Ga 23%"}, {"frequency_cm-1": 105, "symmetry": "A", "relative_intensity": null, "raman_active": true, "kinetic_energy": "Se 62%, Ga 30%"}, {"frequency_cm-1": 110, "symmetry": "E (⊥ c)", "relative_intensity": 2, "raman_active": true, "kinetic_energy": "Se 51%, Ga 28%"}, {"frequency_cm-1": 129, "symmetry": "B (∥ c)", "relative_intensity": 2, "raman_active": true, "kinetic_energy": "Se 67%, Ga 23%"}, {"frequency_cm-1": 141, "symmetry": "B (∥ c)", "relative_intensity": 1, "raman_active": true, "kinetic_energy": "Se 84%"}, {"frequency_cm-1": 153, "symmetry": "E (⊥ c)", "relative_intensity": 1, "raman_active": true, "kinetic_energy": "Cu 65%, Se 21%", "motion": "stretches Cu–Se"}, {"frequency_cm-1": 161, "symmetry": "A", "relative_intensity": null, "raman_active": true, "kinetic_energy": "Se 85%"}, {"frequency_cm-1": 176, "symmetry": "E (⊥ c)", "relative_intensity": 3, "raman_active": true, "kinetic_energy": "Se 51%, Cu 43%", "motion": "stretches Cu–Se"}, {"frequency_cm-1": 180, "symmetry": "B (∥ c)", "relative_intensity": 11, "raman_active": true, "kinetic_energy": "Se 46%, Cu 37%, Ga 16%", "motion": "stretches Cu–Se"}, {"frequency_cm-1": 182, "symmetry": "A", "relative_intensity": null, "raman_active": true, "kinetic_energy": "Se 98%"}, {"frequency_cm-1": 186, "symmetry": "E (⊥ c)", "relative_intensity": 17, "raman_active": true, "kinetic_energy": "Se 62%, Cu 37%", "motion": "stretches Cu–Se"}, {"frequency_cm-1": 188, "symmetry": "A", "relative_intensity": null, "raman_active": true, "kinetic_energy": "Se 74%, Cu 26%", "motion": "stretches Cu–Se"}, {"frequency_cm-1": 188, "symmetry": "B (∥ c)", "relative_intensity": 22, "raman_active": true, "kinetic_energy": "Se 63%, Cu 34%", "motion": "stretches Cu–Se"}, {"frequency_cm-1": 198, "symmetry": "A", "relative_intensity": null, "raman_active": true, "kinetic_energy": "Se 96%"}, {"frequency_cm-1": 202, "symmetry": "B (∥ c)", "relative_intensity": 0, "raman_active": true, "kinetic_energy": "Se 99%"}, {"frequency_cm-1": 213, "symmetry": "A", "relative_intensity": null, "raman_active": true, "kinetic_energy": "Se 99%"}, {"frequency_cm-1": 237, "symmetry": "E (⊥ c)", "relative_intensity": 76, "raman_active": true, "kinetic_energy": "Ga 50%, Se 49%"}, {"frequency_cm-1": 239, "symmetry": "E (⊥ c)", "relative_intensity": 77, "raman_active": true, "kinetic_energy": "Se 54%, Ga 46%"}, {"frequency_cm-1": 244, "symmetry": "B (∥ c)", "relative_intensity": 75, "raman_active": true, "kinetic_energy": "Se 59%, Ga 41%"}, {"frequency_cm-1": 250, "symmetry": "E (⊥ c)", "relative_intensity": 29, "raman_active": true, "kinetic_energy": "Ga 61%, Se 38%"}, {"frequency_cm-1": 252, "symmetry": "B (∥ c)", "relative_intensity": 11, "raman_active": true, "kinetic_energy": "Ga 54%, Se 46%"}, {"frequency_cm-1": 254, "symmetry": "A", "relative_intensity": null, "raman_active": true, "kinetic_energy": "Ga 51%, Se 48%"}, {"frequency_cm-1": 376, "symmetry": "B (∥ c)", "relative_intensity": 72, "raman_active": true, "kinetic_energy": "Si 83%, Se 16%", "motion": "stretches Si–Se"}, {"frequency_cm-1": 417, "symmetry": "E (⊥ c)", "relative_intensity": 100, "raman_active": true, "kinetic_energy": "Si 83%, Se 15%", "motion": "stretches Si–Se"}]}, "ground_state": {"method": "r²SCAN", "program": "dft", "energy_above_hull_meV_per_atom": 6, "magnetic_order": "none"}, "notes_on_the_results": {"notes": ["The Born charges, as means over directions and each element's atoms, are 0.82 for Cu, 2.67 for Ga, 2.77 for Si and −1.66 for Se. A line's dipole needn't follow from the mean Born charges, since their principal values run from −2.72 to −0.89 for Se."]}, "run_times": {"this_property": ["r²SCAN DFPT Γ-point phonons, permittivity and Born charges with their ground state (15 atoms, 64 k-points, 216-point k-mesh for the density and further k-points of its own for the field's response): 3.0 min on 16 vCPUs (Intel Xeon)."]}}